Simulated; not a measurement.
{"series": "Loss of a proton from Si(IV) with n × malonate, at a net charge of 0", "what_changes": "the number of ligands, n", "about": "These values are gathered from the members' own records, and the series may have further members that aren't given here. A pair of members is compared in the methods that have both. The methods disagree on it if two put it in opposite orders, each by more than any stated margin, and it's otherwise too close to tell if one is within that margin. Signs are counted likewise. A percentage is null where the mean size is within the margin. Agreement between methods doesn't show that they're right.", "quantities": [{"quantity": "pKa, with 12 outer waters", "methods_and_checks": ["Single points in def2-TZVPD and SMD water, with any CCSD(T) in a local approximation (DLPNO) and near its basis limit, on B3LYP-D4's structures and vibrations of the lowest forms that a learned potential proposed, at 25 °C. Any CCSD(T) has ωB97M-V's outer waters. All methods share their arrangements, which scatter by about 6 kJ/mol a solute, so small differences between members may be chance. Against 183 pKa values of complexes and oxoacids that were measured, or follow from measured constants, ωB97M-V's values with 12 outer waters were 1.6 powers of ten off on average (26% of their mean size), with a mean error of −0.3. The other methods' average misses were: PBE0-D3(BJ) 2.2, r²SCAN-D4 2.6, CCSD(T) 2.1 (on 81). Between like-charged cases that differ only in the ion or the ligand, the 1548 changes were off by 55% of their measured mean size, and 90% of the 1221 of a power of ten or more had the right sign. Within one oxidation state, the 563 changes were off by 80% of their measured mean size, and 85% of the 362 of a power of ten or more had the right sign. The check of ωB97M-V, whose marks were 2 powers of ten, 50% and 85%, was missed. "], "members": [{"member": "n = 1", "note": "[Si(C₃H₃O₄)(OH)₃(H₂O)] ⇌ [Si(C₃H₂O₄)(OH)₃]⁻ + H₂O + H⁺.", "ωB97M-V": -0.3, "PBE0-D3(BJ)": -1.2, "r²SCAN-D4": -1.2}, {"member": "n = 2", "note": "[Si(C₃H₂O₄)(C₃H₃O₄)(OH)(H₂O)₂] ⇌ [Si(C₃H₂O₄)₂(OH)(H₂O)]⁻ + H₂O + H⁺.", "ωB97M-V": -4.7, "PBE0-D3(BJ)": -4.7, "r²SCAN-D4": -4.3, "CCSD(T)": -4.8}], "agreement": {"margin": 0.5, "all methods": {"on_each_member's_sign": {"agree": 1, "disagree": 0, "too_close_to_tell": 1}, "on_each_pair's_order": {"agree": 1, "disagree": 0}}, "PBE0-D3(BJ) against ωB97M-V": {"on_each_member's_sign": {"agree": 1, "disagree": 0, "too_close_to_tell": 1}, "on_each_pair's_order": {"agree": 1, "disagree": 0}, "mean_difference": -0.45, "mean_absolute_difference_as_percent_of_the_mean_size": 18.0, "mean_absolute_difference_in_changes_between_members_as_percent_of_their_mean_size": 20.5}, "r²SCAN-D4 against ωB97M-V": {"on_each_member's_sign": {"agree": 1, "disagree": 0, "too_close_to_tell": 1}, "on_each_pair's_order": {"agree": 1, "disagree": 0}, "mean_difference": -0.25, "mean_absolute_difference_as_percent_of_the_mean_size": 26.0, "mean_absolute_difference_in_changes_between_members_as_percent_of_their_mean_size": 29.5}}}, {"quantity": "pKa, with no outer waters", "methods_and_checks": ["Single points in def2-TZVPD and SMD water, with any CCSD(T) in a local approximation (DLPNO) and near its basis limit, on B3LYP-D4's structures and vibrations of the lowest forms that a learned potential proposed, at 25 °C. Each species' form was chosen by ωB97M-V, allowing for outer waters, and so needn't be its lowest without them, or in another method. Against 184 pKa values of complexes and oxoacids that were measured, or follow from measured constants, ωB97M-V's values with no outer waters were 3.7 powers of ten off on average (61% of their mean size), with a mean error of −1.6. The other methods' average misses were: PBE0-D3(BJ) 3.7, r²SCAN-D4 3.6, LC-ωPBE-D3(BJ) 3.8, CCSD(T) 4.3 (on 98). Between like-charged cases that differ only in the ion or the ligand, the 1583 changes were off by 91% of their measured mean size, and 87% of the 1256 of a power of ten or more had the right sign. Within one oxidation state, the 564 changes were off by 118% of their measured mean size, and 85% of the 363 of a power of ten or more had the right sign. The check of ωB97M-V, whose marks were 2 powers of ten, 50% and 85%, was missed. "], "members": [{"member": "n = 1", "note": "[Si(C₃H₃O₄)(OH)₃] ⇌ [Si(C₃H₂O₄)(OH)₃]⁻ + H⁺.", "ωB97M-V": 1.7, "PBE0-D3(BJ)": 4.0, "r²SCAN-D4": 2.9, "LC-ωPBE-D3(BJ)": 3.9, "CCSD(T)": 4.3}, {"member": "n = 2", "note": "[Si(C₃H₂O₄)(C₃H₃O₄)(OH)(H₂O)₂] ⇌ [Si(C₃H₂O₄)₂(OH)(H₂O)]⁻ + H₂O + H⁺.", "ωB97M-V": -8.4, "PBE0-D3(BJ)": -5.5, "r²SCAN-D4": -5.9, "LC-ωPBE-D3(BJ)": -6.3, "CCSD(T)": -6.9}], "agreement": {"margin": 0.5, "all methods": {"on_each_member's_sign": {"agree": 2, "disagree": 0}, "on_each_pair's_order": {"agree": 1, "disagree": 0}}, "PBE0-D3(BJ) against ωB97M-V": {"on_each_member's_sign": {"agree": 2, "disagree": 0}, "on_each_pair's_order": {"agree": 1, "disagree": 0}, "mean_difference": 2.6, "mean_absolute_difference_as_percent_of_the_mean_size": 51.5, "mean_absolute_difference_in_changes_between_members_as_percent_of_their_mean_size": 5.9}, "r²SCAN-D4 against ωB97M-V": {"on_each_member's_sign": {"agree": 2, "disagree": 0}, "on_each_pair's_order": {"agree": 1, "disagree": 0}, "mean_difference": 1.85, "mean_absolute_difference_as_percent_of_the_mean_size": 36.6, "mean_absolute_difference_in_changes_between_members_as_percent_of_their_mean_size": 12.9}, "LC-ωPBE-D3(BJ) against ωB97M-V": {"on_each_member's_sign": {"agree": 2, "disagree": 0}, "on_each_pair's_order": {"agree": 1, "disagree": 0}, "mean_difference": 2.15, "mean_absolute_difference_as_percent_of_the_mean_size": 42.6, "mean_absolute_difference_in_changes_between_members_as_percent_of_their_mean_size": 1.0}, "CCSD(T) against ωB97M-V": {"on_each_member's_sign": {"agree": 2, "disagree": 0}, "on_each_pair's_order": {"agree": 1, "disagree": 0}, "mean_difference": 2.05, "mean_absolute_difference_as_percent_of_the_mean_size": 40.6, "mean_absolute_difference_in_changes_between_members_as_percent_of_their_mean_size": 10.9}}}]}